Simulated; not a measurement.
{"series": "Ions by the loss of OMe2 from MCl4(OMe2), in the gas", "what_changes": "the central atom, M", "about": "These values are gathered from the members' own records, and the series may have further members that aren't given here. A pair of members is compared in the methods that have both. The methods disagree on it if two put it in opposite orders, each by more than any stated margin, and it's otherwise too close to tell if one is within that margin. Signs are counted likewise. A percentage is null where the mean size is within the margin. Agreement between methods doesn't show that they're right.", "quantities": [{"quantity": "the threshold at 0 K of dissociative ionisation, in eV", "methods_and_checks": ["A threshold is the least energy that an electron has to bring for the parts at rest, with no barrier or resonance calculated, and a negative one means that the step gives out energy. Single points in PySCF, in a triple-zeta basis with diffuse functions (quadruple zeta for CCSD(T)), on ωB97X-D3(BJ) structures, with a shared spin–orbit shift and, unless the value is vertical, zero-point energy. A member may never have been made. Each ion has the lowest form that any start reached. Other isomers weren't searched for, and may lie lower. The check that follows covers only the members that are marked as within it. On 16 measured thresholds of dissociative ionisation (of halomethanes, three hydrides and three carbonyls), ωB97M-V is off by a mean of 0.25 eV (2.1%), which passes the limit of 3% that was set beforehand, as do its trends."], "members": [{"member": "e⁻ + TiCl4(OMe2) → TiCl4⁺ + Me2O + 2 e⁻", "ωB97M-V": 11.73, "PBE0-D3(BJ)": 11.51, "r²SCAN-D4": 11.5, "B2GP-PLYP-D3(BJ)": 11.73}, {"member": "e⁻ + ZrCl4(OMe2) → ZrCl4⁺ + Me2O + 2 e⁻", "ωB97M-V": 12.06, "PBE0-D3(BJ)": 11.79, "r²SCAN-D4": 11.77, "B2GP-PLYP-D3(BJ)": 12.1}, {"member": "e⁻ + HfCl4(OMe2) → HfCl4⁺ + Me2O + 2 e⁻", "ωB97M-V": 12.2, "PBE0-D3(BJ)": 11.92, "r²SCAN-D4": 11.91, "B2GP-PLYP-D3(BJ)": 12.24}, {"member": "e⁻ + SnCl4(OMe2) → SnCl4⁺ + Me2O + 2 e⁻", "ωB97M-V": 11.66, "PBE0-D3(BJ)": 11.4, "r²SCAN-D4": 11.38, "B2GP-PLYP-D3(BJ)": 11.66}], "agreement": {"margin": 0.05, "all methods": {"on_each_member's_sign": {"agree": 4, "disagree": 0}, "on_each_pair's_order": {"agree": 6, "disagree": 0}}, "PBE0-D3(BJ) against ωB97M-V": {"on_each_member's_sign": {"agree": 4, "disagree": 0}, "on_each_pair's_order": {"agree": 6, "disagree": 0}, "mean_difference": -0.258, "mean_absolute_difference_as_percent_of_the_mean_size": 2.2, "mean_absolute_difference_in_changes_between_members_as_percent_of_their_mean_size": 9.7}, "r²SCAN-D4 against ωB97M-V": {"on_each_member's_sign": {"agree": 4, "disagree": 0}, "on_each_pair's_order": {"agree": 6, "disagree": 0}, "mean_difference": -0.272, "mean_absolute_difference_as_percent_of_the_mean_size": 2.3, "mean_absolute_difference_in_changes_between_members_as_percent_of_their_mean_size": 9.7}, "B2GP-PLYP-D3(BJ) against ωB97M-V": {"on_each_member's_sign": {"agree": 4, "disagree": 0}, "on_each_pair's_order": {"agree": 6, "disagree": 0}, "mean_difference": 0.02, "mean_absolute_difference_as_percent_of_the_mean_size": 0.2, "mean_absolute_difference_in_changes_between_members_as_percent_of_their_mean_size": 8.2}}}, {"quantity": "the threshold at 0 K of dissociative attachment, with the electron on what remains, in eV", "methods_and_checks": ["A threshold is the least energy that an electron has to bring for the parts at rest, with no barrier or resonance calculated, and a negative one means that the step gives out energy. Single points in PySCF, in a triple-zeta basis with diffuse functions (quadruple zeta for CCSD(T)), on ωB97X-D3(BJ) structures, with a shared spin–orbit shift and, unless the value is vertical, zero-point energy. A member may never have been made. Each ion has the lowest form that any start reached. Other isomers weren't searched for, and may lie lower. Thresholds of attachment aren't checked against measurements."], "members": [{"member": "e⁻ + TiCl4(OMe2) → TiCl4⁻ + Me2O", "ωB97M-V": -2.7, "PBE0-D3(BJ)": -2.47, "r²SCAN-D4": -2.06, "B2GP-PLYP-D3(BJ)": -2.2}, {"member": "e⁻ + ZrCl4(OMe2) → ZrCl4⁻ + Me2O", "ωB97M-V": -0.93, "PBE0-D3(BJ)": -0.9, "r²SCAN-D4": -0.82, "B2GP-PLYP-D3(BJ)": -0.72}, {"member": "e⁻ + HfCl4(OMe2) → HfCl4⁻ + Me2O", "ωB97M-V": -0.39, "PBE0-D3(BJ)": -0.43, "r²SCAN-D4": -0.42, "B2GP-PLYP-D3(BJ)": -0.24}, {"member": "e⁻ + SnCl4(OMe2) → SnCl4⁻ + Me2O", "ωB97M-V": -2.03, "PBE0-D3(BJ)": -2.16, "r²SCAN-D4": -2.21, "B2GP-PLYP-D3(BJ)": -2.05}], "agreement": {"margin": 0.05, "all methods": {"on_each_member's_sign": {"agree": 4, "disagree": 0}, "on_each_pair's_order": {"agree": 5, "disagree": 1}}, "PBE0-D3(BJ) against ωB97M-V": {"on_each_member's_sign": {"agree": 4, "disagree": 0}, "on_each_pair's_order": {"agree": 6, "disagree": 0}, "mean_difference": 0.0225, "mean_absolute_difference_as_percent_of_the_mean_size": 7.1, "mean_absolute_difference_in_changes_between_members_as_percent_of_their_mean_size": 14.3}, "r²SCAN-D4 against ωB97M-V": {"on_each_member's_sign": {"agree": 4, "disagree": 0}, "on_each_pair's_order": {"agree": 5, "disagree": 1}, "mean_difference": 0.135, "mean_absolute_difference_as_percent_of_the_mean_size": 15.9, "mean_absolute_difference_in_changes_between_members_as_percent_of_their_mean_size": 32.4}, "B2GP-PLYP-D3(BJ) against ωB97M-V": {"on_each_member's_sign": {"agree": 4, "disagree": 0}, "on_each_pair's_order": {"agree": 6, "disagree": 0}, "mean_difference": 0.21, "mean_absolute_difference_as_percent_of_the_mean_size": 14.5, "mean_absolute_difference_in_changes_between_members_as_percent_of_their_mean_size": 20.2}}}]}